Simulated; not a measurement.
{"formula": "CaMn(PO4)2", "space_group": "C2/m", "property": "magnetic ground state among collinear orders", "method": {"name": "r²SCAN+U (U = 1.7 eV on Mn)", "program": "dft", "known_error": "On oxides and halides with a U in our tests, it told rightly whether a magnet has a net moment or is an antiferromagnet in 158 of 184, missed measured ordered moments by 0.3 μB on average, and gave an order to 10 of 11 that really have none. Its competing phases and elements may have used one too. Put on one zero, their energies agreed within 0.13 meV per atom in nine of ten, but about one magnetic run in fifty ended in another state."}, "notes": ["The moments are spins alone, and a site's is that within a sphere whose radius is about 0.4 of its atom's shortest bond.", "In our tests on oxides, the gap in r²SCAN with a U missed measured ones by 0.5 eV on average, and was about as often too wide as too narrow."], "caution": "Some of these results are doubtful; see the notes after them.", "structure": {"cell": {"a": 7.771, "b": 5.142, "c": 6.946, "beta": 92.45}, "sites": [["Ca", "2a", 0, 0, 0], ["Mn", "2c", 0, 0, 0.5], ["P", "4i", 0.3637, 0, 0.7163], ["O", "4i", 0.2356, 0, 0.5435], ["O", "4i", 0.2932, 0, 0.9141], ["O", "8j", 0.0201, 0.2528, 0.3003]], "relaxed_in": "r²SCAN+U (U = 1.7 eV on Mn)", "starting_structure": "a calculated one from the Open Quantum Materials Database"}, "values": {"magnetic_order": "antiferromagnetic", "kind_of_order_is_decided_in_this_method": true, "net_moment_μB_per_formula_unit": 0.0, "site_moments_μB": {"Mn": [2.55, -2.55]}, "list_of_orders": [{"order": "the ground state's order (spins opposed in half of the Mn–Mn pairs at 4.66 Å and all at 6.95 Å)", "energy_meV_per_magnetic_atom": -4.6}, {"order": "spins opposed in half of the Mn–Mn pairs at 4.66 Å and none at 6.95 Å", "energy_meV_per_magnetic_atom": -4.5}, {"order": "spins opposed in all of the Mn–Mn pairs at 4.66 Å and all at 6.95 Å", "energy_meV_per_magnetic_atom": -0.4}, {"order": "spins opposed in all of the Mn–Mn pairs at 4.66 Å and none at 6.95 Å", "energy_meV_per_magnetic_atom": -0.3}, {"order": "parallel spins", "energy_meV_per_magnetic_atom": 0}]}, "ground_state": {"method": "r²SCAN+U", "program": "dft", "energy_above_hull_meV_per_atom": 0}, "notes_on_the_results": {"notes": ["By their coarse meshes of k-points, the list's energies can be several meV off.", "Spins are opposed in half of the Mn–Mn pairs at 4.66 Å and in all at 5.14 Å. The spins form alternating (1 1 −1) layers, 3.7 Å apart.", "This is the lowest state found from seven collinear starts. The list's distances and energies, per Mn, are from rougher runs with fewer k-points, on the structure relaxed from parallel spins. With the full k-points, and relaxed only where that promised a gain, this state lies 4.6 meV per Mn below parallel spins. Relaxing this order promised next to no gain, so its structure is the one to which the parallel start relaxed. The list leaves out further states, from 0.0 up."]}}